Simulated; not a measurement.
{"formula": "MgFe2PdO6", "space_group": "R3", "property": "effective masses", "method": {"name": "r²SCAN+U without spin–orbit coupling or phonons, as the bare bands' conductivity masses, averaged over each edge's carriers at 300 K", "program": "The DFT code and BoltzTraP2 26.3.1"}, "notes": ["A carrier's mass is the harmonic mean over directions.", "The distance to the next band is the least at one k-point, among the states within 0.1 eV of the edge.", "The moments are held in their order, which a real crystal may have lost at 300 K. Another order, even of nearly the same energy, can halve or double a heavy mass.", "These masses can depend strongly on the U, and with the same U two codes differed by a quarter in one of our tests. Real carriers in such a crystal may hop as small polarons, which are left out.", "The remaining notes are on the crystal's structure and ground state.", "In our tests on oxides, the gap in r²SCAN with a U missed measured ones by 0.5 eV on average, and was about as often too wide as too narrow.", "r²SCAN+U can choose the wrong magnetic order, or give one to a crystal that really has none."], "caution": "Some of these results are doubtful; see the notes after them.", "structure": {"cell": {"a": 5.089, "c": 13.796}, "sites": [["Mg", "3a", 0, 0, 0], ["Fe", "3a", 0, 0, 0.2067], ["Fe", "3a", 0, 0, 0.493], ["Pd", "3a", 0, 0, 0.6968], ["O", "9b", 0.03, 0.3561, 0.7712], ["O", "9b", 0.0375, 0.6759, 0.2694]], "relaxed_in": "r²SCAN+U (U = 2.5 eV on Fe)", "starting_structure": "a calculated one, made by putting other elements into a structure from the Materials Project or the Crystallography Open Database and relaxing it with the learned potential PET-OMat"}, "values": {"electron_mass_mₑ": 3.6, "electron_masses_by_direction_mₑ": {"in the ab plane": 4.0, "along c": 2.9}, "electron_density_of_states_mass_mₑ": 10, "effective_density_of_conduction_states_at_300_K_per_cm3": 8.3e+20, "distance_to_the_next_conduction_band_of_its_spin_eV": 0.03, "hole_mass_mₑ": 22, "hole_masses_by_direction_mₑ": {"in the ab plane": 23, "along c": 19}, "hole_density_of_states_mass_mₑ": 27, "effective_density_of_valence_states_at_300_K_per_cm3": 3.5e+21, "distance_to_the_next_valence_band_of_its_spin_eV": 0.0}, "ground_state": {"method": "r²SCAN+U", "program": "dft", "energy_above_hull_meV_per_atom": 34, "magnetic_order": "antiferromagnetic"}, "notes_on_the_results": {"notes": ["HSE06 puts a band edge in another valley, so the masses may differ from these.", "The gap of these bands, 1.63 eV, is well under HSE06's, 2.73, but HSE06 can overstate the gaps of such compounds, so either may be the nearer.", "The magnetic cell is twice as large as the crystal's primitive cell. That folds the bands, so the next band can be the same one, brought from another wavevector."], "on_the_method": {"known_error": "We have no test on magnets or on bands as narrow as its electrons' and holes', whose masses depend strongly on the functional and the U, and whose real carriers often hop as small polarons."}}, "run_times": {"this_property": ["r²SCAN+U single point with band energies, 6 runs (20 atoms, 256 k-points, spin-polarised): from 14 s (bands at 1 k-point) to 76 s (bands at 320 k-points) on 16 vCPUs (AMD EPYC), summing to 5.0 min.", "BoltzTraP2, band interpolation and Boltzmann transport (20 atoms, 16 bands, 579 irreducible k-points): 11 s on 4 vCPUs (AMD EPYC).", "Together these used 81 vCPU-minutes."]}}